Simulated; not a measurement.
{"formula": "Ag3Au", "space_group": "Pm-3m", "property": "plasma frequency and Fermi velocity", "method": {"name": "r²SCAN", "program": "The DFT code and BoltzTraP2 26.3.1", "known_error": "In our tests on 28 metals, its plasma frequencies missed the measured ones by 13% in the median and were mostly too high, most of all in the magnets Fe and FeSn, at 1.7 and 2.6 times the measured."}, "notes": ["BoltzTraP2 interpolated the bands from 670 irreducible k-points. The sums over the Fermi surface are at 300 K, without spin–orbit coupling. The plasma frequency is Drude's, unscreened. All electrons are taken to have one mean free path λ, which isn't calculated. Correlations that make electrons heavier are left out."], "structure": {"cell": {"a": 4.107}, "sites": [["Ag", "3c", 0, 0.5, 0.5], ["Au", "1a", 0, 0, 0]], "relaxed_in": "r²SCAN", "starting_structure": "a calculated one from the Materials Project"}, "values": {"plasma_frequency_eV": 8.52, "rms_fermi_velocity_1e5_m_per_s": 13.9, "resistivity_times_mean_free_path_1e-16_ohm_m2": 9.85}, "ground_state": {"method": "r²SCAN", "program": "dft", "energy_above_hull_meV_per_atom": 0, "magnetic_order": "none"}, "notes_on_the_results": {"notes": ["On their own k-mesh, these sums have 0.25 states per eV and atom at the Fermi level."]}, "run_times": {"this_property": ["r²SCAN single point with band energies, 7 runs (4 atoms, 686 k-points): from 8 s (bands at 56 k-points) to 17 s (bands at 320 k-points) on 4 vCPUs (AMD EPYC), summing to 92 s.", "BoltzTraP2, band interpolation and Boltzmann transport, 4 runs (4 atoms): from 8 s (4 bands, 280 irreducible k-points) to 16 s (4 bands, 670 irreducible k-points) on 4 vCPUs (AMD EPYC), summing to 44 s.", "Together these used 9.1 vCPU-minutes."]}}